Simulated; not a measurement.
{"formula": "BaBi2F12", "space_group": "P-1", "property": "large polarons", "method": {"name": "r²SCAN+rVV10, by Fröhlich's model and Feynman's solution of it, from the band masses, the Born charges and the vibrations at Γ, with the response to a field in r²SCAN", "program": "dft", "known_error": "In our tests on six simple semiconductors and halides, the electrons' coupling lay within 20% of the value that follows from measurements in five (listed by Devreese, arXiv:cond-mat/0004497) and was half of it in CuCl (whose measured phonon we took from memory), and holes, edges of d or f bands and compounds of Pb, Bi or Po weren't tested."}, "notes": ["Spin–orbit coupling is left out. Where an edge is made of the levels of Bi, other than s levels, it can change that carrier's mass severalfold, and the other values change with the mass.", "Masses are in electron masses, at the polar phonons' energy from each band edge, and α is the Fröhlich coupling. The model leaves out short-range forces, which can trap a carrier whatever its α.", "Here k is in the reciprocal vectors of the cell that is given.", "The remaining notes are on the crystal's structure and ground state.", "The gap of a halide in r²SCAN+rVV10 is typically 25 to 35% too narrow, by our tests."], "caution": "The crystal's structure or ground state is in some doubt; see the notes after the results.", "structure": {"cell": {"a": 4.957, "b": 4.97, "c": 9.002, "alpha": 102.12, "beta": 91.42, "gamma": 97.22}, "sites": [["Ba", "1a", 0, 0, 0], ["Bi", "2i", 0.4047, 0.3083, 0.7122], ["F", "2i", 0.1116, 0.4605, 0.8519], ["F", "2i", 0.1667, 0.9466, 0.7056], ["F", "2i", 0.2351, 0.406, 0.5352], ["F", "2i", 0.2933, 0.8642, 0.3908], ["F", "2i", 0.3693, 0.3193, 0.2177], ["F", "2i", 0.4555, 0.7808, 0.0888]], "relaxed_in": "r²SCAN+rVV10", "starting_structure": "a guess, made by putting other elements into another crystal's structure, and relaxing or resizing it with learned potentials"}, "values": {"electron_frohlich_coupling": 5.37, "electron_polaron_binding_meV": 181, "electron_polaron_mass_m_e": 4.5, "hole_frohlich_coupling": null, "hole_polaron_binding_meV": null, "hole_polaron_mass_m_e": null, "mean_longitudinal_polar_phonon_meV": 31}, "ground_state": {"method": "r²SCAN+rVV10", "program": "dft", "energy_above_hull_meV_per_atom": 0, "magnetic_order": "none"}, "notes_on_the_results": {"notes": ["ε∞ is 2.53 and ε₀ is 7.10, and 1/ε∞ − 1/ε₀, as a mean over directions, is 0.254. The longitudinal polar modes that screen most lie between 13 and 74 meV. One mean stands for them only roughly.", "Electrons, at Γ: the conductivity mass is 0.93, and α uses ⟨√m⟩² = 0.93. Summed over the polar modes, α is 5.37, and with a mean phonon of 31 meV the length √(ħ/2mω) is 11.5 Å. The polaron is bound by 181 meV, and its mass is 4.5.", "Holes, at the zone-boundary point k = (0, 0.5, 0): the conductivity mass is 16, and α uses ⟨√m⟩² = 28. Summed over the polar modes, α is 29.02, and with a mean phonon of 31 meV the length √(ħ/2mω) is 2.1 Å. The polaron is bound by 2880 meV, and its mass is 320000. With the band's anisotropy, the coupling is taken to add to the polaron's mass as α = 32.08 would in a round band. By direction and band, the masses run from about 11 to 120 or more, so one mass stands for them only roughly. The polaron's binding and mass are unsure, since so strongly coupled a carrier may well trap itself and hop, which a large polaron's model doesn't describe. None of these numbers for the holes counts as a value, since in r²SCAN+rVV10 another valley at the zone-boundary point k = (0.5, 0, 0), or a flat stretch of the band, lies within 0.05 eV of their edge, and the model leaves that out.", "The remaining notes are on the crystal's structure and ground state.", "Learned potentials relaxed some other structures of this formula and put them higher, and DFT didn't calculate them, so one may still be lower."]}, "run_times": {"this_property": ["r²SCAN+rVV10 finite-difference Γ-point phonons with their ground state (15 atoms, 48 k-points): 3.9 min on 16 vCPUs (Intel Xeon).", "r²SCAN DFPT permittivity and Born charges with their ground state (15 atoms, 48 k-points, further k-points of its own for the field's response): 15 s on 16 vCPUs (AMD EPYC).", "r²SCAN+rVV10 single point with band energies, 4 runs (15 atoms, 48 k-points): from 6 s (bands at 37 k-points) to 18 s (bands at 189 k-points) on 16 vCPUs (Intel Xeon), summing to 44 s.", "r²SCAN+rVV10 single point with band energies (15 atoms, 48 k-points, bands at 1 k-point): 17 s on 4 vCPUs (Intel Xeon).", "Together these used 79 vCPU-minutes."]}}